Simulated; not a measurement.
{"formula": "CaHf2TeO8", "space_group": "Cmmm", "property": "electronic permittivity and Born charges", "method": {"name": "HSE06 perturbation theory, with the ions held, on the structure from r²SCAN", "program": "dft", "known_error": "In our tests of HSE06 on 19 crystals without moments, the electronic permittivity was typically 2% from the measured one, and at worst 35% too low."}, "notes": ["The indices and the reflectance, at normal incidence, hold well below the gap and above the vibrations, and the polarisability is by Clausius and Mossotti's relation. A single permittivity is a mean over directions, and the single index and the reflectance follow from the mean electronic permittivity. The principal indices are listed lowest first, and the birefringence is their spread.", "Tensors have x along a and y in the plane of a and b, and a Born tensor is that of the atom at its site's listed position, with a row for each direction of the field. An element's sites are numbered in the structure's order.", "The structure's stability wasn't tested in HSE06.", "The values leave out spin–orbit coupling.", "The remaining notes are on the crystal's structure and ground state.", "The gap in r²SCAN is typically 20 to 30% too narrow, by our tests."], "structure": {"cell": {"a": 6.727, "b": 6.869, "c": 6.562}, "sites": [["Ca", "2a", 0, 0, 0], ["Hf", "4l", 0, 0.5, 0.2445], ["Te", "2d", 0, 0, 0.5], ["O", "4i", 0, 0.3207, 0], ["O", "4j", 0, 0.2867, 0.5], ["O", "8o", 0.196, 0, 0.289]], "relaxed_in": "r²SCAN", "starting_structure": "a calculated one from the Alexandria database"}, "values": {"electronic_permittivity": 3.76, "refractive_index": 1.94, "principal_refractive_indices": [1.884, 1.94, 1.992], "birefringence": 0.108, "reflectance_below_the_gap": 0.102, "electronic_polarisability_Å3_per_formula_unit": 17.3, "electronic_permittivity_tensor": [[3.76, 0, 0], [0, 3.55, 0], [0, 0, 3.97]], "born_charges_e": [{"site": "Ca", "mean": 2.56, "tensor": [[2.14, 0, 0], [0, 2.8, 0], [0, 0, 2.74]]}, {"site": "Hf", "mean": 5.13, "tensor": [[5.31, 0, 0], [0, 4.16, 0], [0, 0, 5.93]]}, {"site": "Te", "mean": 5.81, "tensor": [[6.13, 0, 0], [0, 6.17, 0], [0, 0, 5.15]]}, {"site": "O1", "mean": -2.41, "tensor": [[-1.2, 0, 0], [0, -2.57, 0], [0, 0, -3.46]]}, {"site": "O2", "mean": -2.36, "tensor": [[-1.35, 0, 0], [0, -3.37, 0], [0, 0, -2.36]]}, {"site": "O3", "mean": -2.27, "tensor": [[-3.45, 0, 0.62], [0, -1.35, 0], [0.69, 0, -2.02]]}]}, "ground_state": {"method": "r²SCAN", "program": "dft", "energy_above_hull_meV_per_atom": 59, "magnetic_order": "none"}, "run_times": {"this_property": ["HSE06 single point (12 atoms, 3×3×3 k-mesh): 12 s on 16 vCPUs (Intel Xeon).", "HSE06 DFPT permittivity and Born charges with their ground state (12 atoms, 3×3×3 k-mesh, further k-points of its own for the field's response): 25 s on 16 vCPUs (AMD EPYC).", "Together these used 9.9 vCPU-minutes."]}}